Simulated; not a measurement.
{"formula": "Ta2MnAl3", "space_group": "P6_3/mmc", "property": "altermagnetism and spin splitting", "method": {"name": "r²SCAN", "program": "dft", "known_error": "Its classing of a given order agreed with a second analysis for all 137 antiferromagnets in our tests, so it is as sure as the calculated order and structure."}, "notes": ["The values leave out spin–orbit coupling.", "The remaining notes are on the crystal's structure and ground state.", "r²SCAN can give a metal moments that are too large, or that the real one lacks, and can choose the wrong order."], "caution": "The crystal's structure or ground state is in some doubt; see the notes after the results.", "values": {"is_altermagnet": false, "largest_spin_moment_within_a_sphere_μB": 2.97, "best_other_order_less_best_altermagnet_meV_per_magnetic_atom": -47}, "structure": {"cell": {"a": 5.084, "c": 8.16}, "sites": [["Ta", "4f", "1/3", "2/3", 0.0605], ["Mn", "2a", 0, 0, 0], ["Al", "6h", 0.8316, 0.6632, 0.25]], "relaxed_in": "r²SCAN", "starting_structure": "a calculated one from the Alexandria database"}, "ground_state": {"method": "r²SCAN", "program": "dft", "energy_above_hull_meV_per_atom": 0, "magnetic_order": "antiferromagnetic"}, "notes_on_the_results": {"notes": ["In the calculated order, spins are opposed in all of the Mn–Mn pairs at 4.08 Å and in 2/3 at 5.08 Å. The real crystal's pattern can be another.", "It isn't an altermagnet, since a translation takes one spin's atoms to the other's, which makes the two spins' bands the same at every k-point. Of the orders that were searched, the best altermagnet lies 47 meV per Mn higher. That compares the best order of each sort on the structure and k-points of the search's rougher runs, and so leaves out what each gains by relaxing.", "The remaining notes are on the crystal's structure and ground state.", "A non-collinear magnetic order, of which none was calculated, is likely to be lower.", "In its magnetic order, a distortion strains the crystal by up to 0.3%, which is averaged out in the structure that is given."]}}